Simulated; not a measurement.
{"step": "Ni(acac)2* → Ni(CH3C(O)CC(CH3)O)(acac)* + H*", "covered_by": "acac*, 3 in the cell, or 1.8 a nm²", "abbreviations": {"acac": "acetylacetonate, C5H7O2"}, "face": "NiAl(110)", "about": "Part of a network of reactions for the thermal atomic layer deposition of NiAl on itself. The slab was cut from the crystal at rev-vdW-DF2's lattice (a = 2.881 Å), and is 6.2 Å thick, with its lowest 50% of atoms held and Al and Ni outermost. In rev-vdW-DF2 it had the lowest surface energy of 8 endings of 5 low-index faces that aren't polar, each in its smallest cell, at chemical potentials midway between those of the film's equilibria with its two neighbouring solids. In rev-vdW-DF2's tests of this slab with Cl, CO and an adatom, a finer k-mesh than the energies' moved an energy of adsorption by up to 0.02 eV (1.2%), a wider cell (where the site was the same) by 0.01 eV (1.1%), and more held layers by 0.04 eV (2.9%), where the percentages are of those energies' mean size.", "method": "Plane-wave PAW DFT in our DFT code. rev-vdW-DF2 made the structures and vibrations, from starts that learned potentials proposed, and r²SCAN+rVV10, optB88-vdW and RPBE are single points on those structures. optB88-vdW is close kin to rev-vdW-DF2, so their agreement shows little. RPBE has no dispersion, so it binds large fragments too weakly, to the slab and to each other. A star marks what is adsorbed. Energies are electronic, with no zero-point energy unless they say so. PET-MAD ran with D3 dispersion. The slab is Al56Ni56, with its lowest 56 atoms held, in a cell of 1.64 nm² by 25 Å, with a dipole correction. Its k-mesh is 2×2 shifted for structures and 3×3 for energies, which are extrapolated from a Gaussian smearing of 0.2 eV. Each energy had a search for lower electronic states. rev-vdW-DF2's also tested for a magnet, and the other methods have spin only where it found one. In a bond or a structure the slab's atoms are marked (s) and the layer's (l), and z is from the slab's highest atom under the layer alone. Atoms count as bonded within 1.22 times the sum of their covalent radii plus 0.1 Å, and hollows of different stacking aren't told apart. Wavenumbers are with the slab held still, so by the reduced mass the stretch of a bond to one of its atoms is too low, by up to about half where that atom is much the lighter. The layer is held still too, so the stretch of a heavy atom's bond to one of its light atoms can be several times too low. The layer's copies are spectators, and whatever the equation names is added to them. Every structure has that same count, which stay whole on the slab but are arranged anew, and its energy is taken against the layer alone, as its own search arranged it, which needn't be the lowest way. What is added can squeeze the spectators into the rest of a small cell, which can cost more than on a wide face at this coverage. Only a metal atom that is added, bare or in a complex, may bond to spectators, and not if one of its ligands is their like. Any other bond to one counts as another species, and so as another step. Whether such a layer would form, or last at a process's temperature, isn't tested here. Each reactant and product is at its lowest found, in a cell of its own with the whole layer. But Ni(acac)2* was sought by landing the free molecule, so a lower form may lie behind a barrier. A path may pass through such a form, and the values still count from the given one.", "the_layer_alone_in_rev-vdW-DF2": {"copies_by_their_bonds": {"O to 1 Al (×2)": 3}}, "search": "The learned potential PET-MAD began 18 scans and 40 guesses with the bonds half made, tried tops in 112 further arrangements of the spectators, and refined the lowest. DFT tried 2 of its lowest paths, and a lower one may exist. Moves between sites, of the spectators too, are taken to be faster than the step.", "known_errors": ["Against 15 barriers of small molecules on Ru, Rh, Ir and NiAl, derived from measurements (three are those of functionals that match molecular beams, one of them RPBE), the mean absolute error was 0.41 eV (46% of the mean size) in rev-vdW-DF2, 0.50 (55%) in r²SCAN+rVV10, 0.35 (39%) in optB88-vdW and 0.16 (18%) in RPBE. On average rev-vdW-DF2 put the 7 from the gas 0.56 eV (77%) too low, the 5 splittings on the surface 0.29 eV (31%) too low and the 3 recombinations 0.28 eV (22%) too high. In rev-vdW-DF2, 29 differences between them of over 0.2 eV (0.87 on average) were 58% off, and 86% had the right sign. So rev-vdW-DF2 missed our pass mark (0.2 eV and 25%, with differences under 50% off and 85% right in sign). RPBE met it. Trends between faces are barely tested. No measured case had a halogen, a precursor or a large ligand, or was on Mo or a silicide.", "In all 26 whole reactions that were checked against tabulated enthalpies (of metal halides, carbonyls and RuO₄), all four methods put the way from the gaseous precursor to the film too far uphill, by a mean 1.6 to 1.9 eV a molecule (47% to 57% of the mean size). Their spread doesn't show this error, and how it's shared among the steps is unknown.", "That check is of clean faces. Among spectators only two values were checked, water's binding among O on Ru and CO's barrier to burning among O on Rh (with 0.44 of a layer, against the measured 0.5), and the mean absolute error was 0.18 eV (20% of the mean size) in rev-vdW-DF2, 0.33 (37%) in r²SCAN+rVV10, 0.18 (21%) in optB88-vdW and 0.27 (30%) in RPBE. These are too few for a pass.", "A lower arrangement may exist. A fragment that is no step's reactant has seldom had such a start.", "Of 161 random states and tops on covered faces, a search twice as long from another seed found one lower by over 0.1 eV for 29 (18%), by 1.12 eV at most, and only a higher one for 25. It found one for 1 of the 2 that had none.", "In 14 random cases with no spin in the narrower cells, VASP's r²SCAN+rVV10 gave the saddles' heights over their two ends within 0.008 eV of this program's on average (1.0% of their mean size), and 0.04 eV at worst."], "outcome": "The top is a saddle that was converged on DFT's forces, with a negative curvature along its mode. DFT relaxations from its two sides gave the structures before and after it. Those could stop at 0.05 eV/Å, so either may be a shelf and no true minimum.", "top_above_the_reactants_eV": {"covered": {"rev-vdW-DF2": 0.98, "r²SCAN+rVV10": 1.34, "optB88-vdW": 1.29, "RPBE": 1.94, "range": "0.96 eV, 69% of their mean size (0.36 eV without RPBE)"}, "clean": {"rev-vdW-DF2": 1.68, "r²SCAN+rVV10": 2.02, "optB88-vdW": 1.84, "RPBE": 2.39}}, "top_above_the_free_molecule_eV": {"covered": {"rev-vdW-DF2": -0.64, "r²SCAN+rVV10": -0.83, "optB88-vdW": -0.76, "RPBE": 2.84, "range": "3.67 eV, 290% of their mean size (0.19 eV without RPBE)", "signs": "differ, but only by RPBE's"}, "clean": {"rev-vdW-DF2": -0.09, "r²SCAN+rVV10": -0.33, "optB88-vdW": -0.19, "RPBE": 2.46}}, "rise_of_the_top_from_the_clean_face_eV": {"rev-vdW-DF2": -0.56, "r²SCAN+rVV10": -0.51, "optB88-vdW": -0.57, "RPBE": 0.39, "range": "0.96 eV, 189% of their mean size (0.06 eV without RPBE)", "signs": "differ, but only by RPBE's"}, "entrance": "PET-MAD pressed the molecule through the layer onto the slab and lifted it off in several ways, and DFT relaxed only the highest point of the lowest one or two, with the height of its centre held and springs that keep its bonds from stretching far, which can raise it. A point whose layer then moved by over 0.8 Å is passed over, so the easiest way in may be lower. It lay 5.8 Å from the slab, and at -0.12 eV against the free molecule in rev-vdW-DF2. So no clear barrier over the gas was seen, but the potential may hide one further in. The layer moved by up to 0.4 Å in that relaxation, so a point further in may lie higher.", "rates": {"about": "By transition-state theory, at kT/h over the highest in free energy of the top and the two sides, with no tunnelling, diffusion or count of equivalent paths. Where two fragments meet, a constant is per site, and is to be multiplied by both coverages. The adsorbate's atoms vibrate harmonically on a rigid slab, with imaginary modes and those under 50 cm⁻¹ raised to that, which understates the entropy of what is loosely bound. They leave out the layer's own vibrations and the entropy of its arrangements. The products apart have no energy here, so no rise to them is counted.", "°C": [200, 300, 400], "forward": {"rev-vdW-DF2_zero_point_change_to_the_top_eV": -0.17, "rev-vdW-DF2_prefactor_over_the_top_at_300_°C_per_s": "8.5e+12", "log10_rate_constant_per_s": {"rev-vdW-DF2": [4.3, 5.8, 7.0], "r²SCAN+rVV10": [0.4, 2.6, 4.2], "optB88-vdW": [0.9, 3.1, 4.6], "RPBE": [-6.0, -2.6, -0.2], "range": [10.3, 8.4, 7.2], "range_without_RPBE": [3.9, 3.2, 2.8]}}, "from_the_gas": {"about": "Of an ideal gas that is trapped at every collision, and then either leaves or takes this step, on 15 sites a nm². It assumes a free way to where the path begins, which may be a ready hole in the layer, so the real chance may be orders of magnitude lower.", "collisions_per_site_and_s_at_10_Pa": [5000.0, 4600.0, 4200.0], "log10_chance_per_collision_if_the_way_in_is_free": {"rev-vdW-DF2": [0.0, -0.1, -0.3], "r²SCAN+rVV10": [0.0, 0.0, 0.0], "optB88-vdW": [0.0, 0.0, -0.1], "RPBE": [-34.9, -29.8, -26.1], "range": [34.9, 29.8, 26.1], "range_without_RPBE": [0.0, 0.1, 0.3]}}}, "in_rev-vdW-DF2": {"apart": {"Ni(acac)2*": "Ni to 2 Al and 2 Ni; O to 1 Al (×2)"}, "along_the_path": {"before": {"eV_against_the_top_on_the_structures_mesh": -0.32, "parting_C22–H23_Å": 1.15, "bonded": "Ni to 1 Al and 1 Ni; O to 1 Al (×2); C to 1 Ni; H to 1 Ni"}, "top": {"eV_against_the_top_on_the_structures_mesh": 0.0, "parting_C22–H23_Å": 1.61, "bonded": "Ni to 1 Al and 1 Ni; O to 1 Al (×2); C to 1 Al and 1 Ni; H to 1 Ni"}, "after": {"eV_against_the_top_on_the_structures_mesh": -0.61, "parting_C22–H23_Å": 2.61, "bonded": "Ni to 1 Al and 1 Ni; O to 1 Al; C to 1 Al and 1 Ni; H to 1 Al and 2 Ni; O to 1 Al and 1 Ni"}}, "at_the_top": {"bonds_to_the_slab_Å": {"Ni1–Ni(s)": [2.58], "Ni1–Al(s)": [2.61], "O21–Al(s)": [1.89], "C22–Ni(s)": [2.02], "C22–Al(s)": [2.52], "H23–Ni(s)": [1.54], "O29–Al(s)": [1.84]}, "own_bonds_Å": {"C2–C6": 1.51, "Ni1–O7": 2.04, "C6–O7": 1.27, "C6–C8": 1.41, "C8–C10": 1.4, "C10–C11": 1.51, "Ni1–O15": 1.88, "C10–O15": 1.29, "Ni1–C20": 2.0, "C16–C20": 1.51, "Ni1–O21": 1.97, "C20–O21": 1.36, "C20–C22": 1.44, "C22–C24": 1.4, "C24–C25": 1.5, "C24–O29": 1.3}, "bader_charge_e": -1.86, "bader_charges_e": {"Ni1": 0.56, "C2": 0.01, "C6": 0.8, "O7": -1.12, "C8": -0.08, "C10": 0.72, "C11": 0.0, "O15": -1.12, "C16": 0.03, "C20": 0.48, "O21": -1.23, "C22": -0.34, "C24": 0.68, "C25": 0.01, "O29": -1.32}, "work_function_eV": {"the_layer_alone": 3.4, "with_it": 3.16}, "wavenumbers_cm-1": "875i 45 57 62 67 77 85 92 104 116 123 133 144 153 167 185 214 216 227 238 260 274 280 298 307 368 400 410 424 473 495 533 540 566 588 608 618 634 659 761 804 919 921 923 989 991 993 1000 1005 1006 1007 1010 1177 1188 1242 1254 1323 1337 1337 1339 1343 1374 1379 1405 1413 1419 1424 1424 1434 1441 1448 1497 1541 1654 2906 2928 2930 2948 2984 2994 3009 3021 3032 3034 3037 3062 3093", "to_the_nearest_spectators_Å": ["O7–H(l) 2.51", "O21–H(l) 2.53", "Ni1–O(l) 3.16"], "structure_Å": "Ni1 0.00 0.00 1.89; C2 0.63 -2.02 5.67; H3 -0.40 -1.86 6.03; H4 0.72 -3.08 5.41; H5 1.33 -1.79 6.48; C6 0.86 -1.17 4.44; O7 -0.04 -1.19 3.55; C8 2.06 -0.42 4.37; H9 2.76 -0.51 5.20; C10 2.41 0.46 3.33; C11 3.74 1.16 3.37; H12 3.64 2.20 3.06; H13 4.22 1.09 4.36; H14 4.41 0.70 2.62; O15 1.69 0.73 2.30; C16 -2.00 1.00 3.83; H17 -2.13 -0.04 4.15; H18 -1.22 1.46 4.45; H19 -2.93 1.56 4.00; C20 -1.65 1.03 2.36; O21 -1.96 -0.12 1.70; C22 -1.66 2.25 1.59; H23 -3.16 2.43 0.99; C24 -1.34 3.49 2.17; C25 -0.47 3.69 3.38; H26 0.19 2.82 3.56; H27 0.14 4.58 3.20; H28 -1.08 3.87 4.28; O29 -1.69 4.60 1.59; Al(s) 0.05 1.62 -0.16; Ni(s) 0.06 -0.80 -0.57; Al(s) -2.26 -0.21 -0.17; Ni(s) -2.35 2.31 -0.31; Al(s) -2.28 4.89 -0.14; H(l) -1.29 -3.36 3.71; H(l) -3.19 -1.94 2.95; O(l) 1.43 -2.70 1.07"}}, "notes": ["The two faces' tops are bound in unlike ways, so their difference includes a change of path.", "In RPBE the reactant lies above the free molecule at this structure, so barriers and rates from that state mean little there."], "run_times": ["a search for a fragment's layers with the learned potential PET-MAD (224 atoms): 5,037 s on 16 vCPUs (AMD EPYC).", "anneals by molecular dynamics, and relaxations with a learned potential, and not DFT (154 atoms): 105 s on one shared H100.", "relaxations with a learned potential, and not DFT (154 atoms): 2 s on one shared H100.", "rev-vdW-DF2 relaxation of a slab in our DFT code, 4 runs (154 atoms): 187 to 314 s each on 16 vCPUs (AMD EPYC).", "rev-vdW-DF2 single point on a slab in our DFT code, with a search for lower electronic states, 3 runs (154 atoms): 63 to 1,526 s each on 16 vCPUs (AMD EPYC, Intel Xeon).", "a search for a fragment's poses with the learned potential PET-MAD (141 atoms): 1,424 s on 16 vCPUs (AMD EPYC).", "a search for a step's saddles with the learned potential PET-MAD, 2 runs (141 to 183 atoms): 2,916 to 5,012 s each on 16 vCPUs (AMD EPYC).", "a search for a fragment's poses among spectators with the learned potential PET-MAD (183 atoms): 3,246 s on 16 vCPUs (AMD EPYC).", "rev-vdW-DF2 search for a saddle and its ends in our DFT code, with the learned potential PET-MAD choosing the steps (183 atoms): 3,889 s on 16 vCPUs (Intel Xeon).", "r²SCAN+rVV10 single point on a slab in our DFT code, with a search for lower electronic states, 2 runs (154 to 183 atoms): 306 to 406 s each on 16 vCPUs (AMD EPYC).", "optB88-vdW single point on a slab in our DFT code, with a search for lower electronic states, 2 runs (154 to 183 atoms): 129 to 246 s each on 16 vCPUs (AMD EPYC, Intel Xeon).", "RPBE single point on a slab in our DFT code, with a search for lower electronic states, 2 runs (154 to 183 atoms): 150 to 238 s each on 16 vCPUs (Intel Xeon).", "a run of our DFT code that needed more memory (183 atoms): 822 s on 16 vCPUs (Intel Xeon).", "rev-vdW-DF2 single point on a slab in our DFT code, with a search for lower electronic states (183 atoms): 966 s on 32 vCPUs (Intel Xeon).", "rev-vdW-DF2 force constants of an adsorbate by finite differences in our DFT code, 5 runs (183 atoms): 1,686 to 2,973 s each on 16 vCPUs (Intel Xeon)."]}